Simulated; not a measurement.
{"material": "amorphous Si₄₃C₂₉B₂₁N₇ at 2.071 g/cm³", "family": "covalent amorphous films", "design": {"base": "Si", "second": "B", "second_percent": 21, "third": "C", "third_percent": 29, "fourth": "N", "fourth_percent": 7, "packing": 80}, "nominal_atomic_percent": {"B": 21.0, "C": 29.0, "N": 7.0, "Si": 43.0}, "method": "One cell of this glass, which learned potentials quenched from the melt and DFT then relaxed. One cell's values scatter about the glass's. Springs hindered gas molecules from forming while it was hot, and where there is Si they also hinder any O from bonding to C or H. The density is an input. So fast a quench leaves far more dangling bonds than a real film has, and the composition may really crystallise or unmix. VASP then calculated the cells in r²SCAN+rVV10 at one k-point, without spin. A cell counts as relaxed if no force is over 0.15 eV/Å. A learned potential proposes how the ions follow a strain or a field, and directions in which it slides are pinned. That can leave one cell's modulus a fifth too high. The moduli are Voigt's averages, an upper bound. Neighbours are counted within 0.4 Å of the sum of their covalent radii but not across four-membered rings, and their means are over the atoms other than hydrogen. The mean bond length averages each kind of bond's median, and leaves out bonds to hydrogen. The formation energy is from the elements' crystals and molecules, whose runs had their own cutoff and k-meshes, with no correction. The electrons' responses are plain r²SCAN's. The spectrum is of independent electrons on a finer mesh, with the empty bands raised by HSE06's shift. The index is at 633 nm, from ε∞ in a finite field, with that spectrum's dispersion. A defect's absorption can pull a cell's index below √ε∞.", "check_against_measurements": {"summary": "Against measurements on deposited films, at their measured densities, this method's mean error, and its root-mean-square error in a change, were: Young's modulus 15% high and 31% (9 cases, and 4 with no value); index 31% high and 76% (10 cases, and 7 with no value); dielectric constant κ 4% low and 23% (13 cases, and 1 with no value). Over amorphous materials of all sorts, they were 1% high and 2% for 50 bond lengths, and 1% high and 13% for 53 coordination numbers. The index did no better than predicting no change. No formation energy or thermal conductivity was compared.", "properties": {"Young's modulus": {"bar": "missed, with an error in a change of 31%, against a bar of 22% and 143% for predicting no change", "least_change_taken_as_resolved": "37%"}, "dielectric constant κ": {"bar": "missed, with an error in a change of 23%, against a bar of 15% and 40% for predicting no change", "least_change_taken_as_resolved": "27%"}, "mean bond length": {"bar": "missed, with an error in a change of 2.7% among films, against a bar of 2% and 22% for predicting no change", "least_change_taken_as_resolved": "4%"}, "mean coordination number": {"bar": "missed, with an error in a change of 13% (15% among films), against a bar of 10% and 69% for predicting no change", "least_change_taken_as_resolved": "17%"}}, "failed": {"refractive index": "an error in a change of 76%, against a bar of 3.5% and 18% for predicting no change"}}, "atoms_in_the_cell": {"B": 21, "C": 29, "N": 7, "Si": 43}, "density_g_per_cm3": 2.071, "youngs_modulus_gpa": 135.676, "mean_coordination": 3.56, "mean_bond_length_angstrom": 1.903, "formation_energy_ev_per_atom": 0.165, "pressure_gpa": -5.649, "bulk_modulus_gpa": 73.909, "shear_modulus_gpa": 56.813, "hse06_gap_between_levels_at_gamma_ev": 0.51, "failures": ["It gave no response to a field. Its ε∞ was very uneven or far too large, as a level in the gap can make it, and is left out."], "structure_from_the_learned_potential": {"cubic_cell_side_angstrom": 11.468, "positions_angstrom": {"B": [[0.192, 1.962, 5.567], [5.189, 6.266, 5.525], [0.842, 6.618, 5.321], [8.501, 9.56, 0.024], [2.721, 2.924, 6.254], [8.461, 7.616, 1.955], [7.97, 2.753, 8.809], [9.718, 1.324, 3.886], [8.058, 2.962, 3.042], [2.911, 5.37, 6.013], [0.802, 5.08, 7.348], [10.658, 9.51, 1.434], [4.288, 7.532, 10.868], [3.175, 6.861, 3.965], [7.561, 2.825, 0.166], [7.73, 0.479, 10.383], [6.876, 9.822, 9.277], [9.697, 2.158, 10.413], [10.318, 7.487, 4.012], [4.739, 4.637, 7.635], [10.683, 11.099, 2.065]], "C": [[8.038, 2.056, 10.28], [8.389, 7.105, 7.538], [10.603, 5.285, 1.035], [8.0, 4.516, 2.881], [3.472, 4.096, 6.797], [4.981, 4.254, 9.168], [8.352, 11.155, 0.148], [5.592, 5.872, 7.054], [8.032, 4.343, 8.723], [9.053, 6.968, 3.312], [7.421, 2.201, 1.703], [7.909, 1.893, 7.458], [8.483, 4.892, 5.835], [5.372, 9.966, 4.958], [6.964, 7.044, 1.422], [10.787, 7.11, 5.444], [3.88, 7.138, 2.615], [6.265, 6.773, 4.437], [9.376, 8.607, 1.057], [7.677, 8.942, 10.332], [10.562, 2.301, 6.719], [10.618, 3.434, 10.048], [6.093, 9.065, 8.055], [10.878, 5.448, 7.816], [1.71, 7.29, 4.237], [1.773, 2.037, 5.653], [9.369, 0.102, 2.93], [6.715, 6.579, 9.796], [9.939, 6.692, 10.003]], "N": [[8.735, 2.372, 4.248], [6.988, 11.287, 9.311], [7.115, 4.201, 0.009], [3.792, 6.164, 5.157], [4.052, 7.067, 9.524], [11.12, 1.446, 4.301], [1.488, 5.654, 6.205]], "Si": [[10.483, 7.012, 0.281], [5.614, 7.01, 2.723], [1.606, 9.038, 5.086], [4.196, 2.559, 9.456], [7.877, 0.391, 1.829], [3.028, 7.199, 0.982], [4.829, 1.68, 3.846], [0.147, 4.035, 0.129], [2.694, 0.935, 4.454], [6.662, 4.775, 9.891], [9.532, 0.836, 7.479], [10.132, 0.424, 0.136], [2.406, 4.944, 0.236], [6.72, 8.647, 4.799], [6.363, 7.719, 11.203], [0.717, 0.753, 3.028], [7.66, 8.684, 6.921], [5.5, 2.876, 1.993], [7.452, 5.462, 7.292], [6.221, 11.33, 3.921], [5.311, 10.393, 6.908], [8.427, 10.5, 4.216], [9.822, 4.91, 9.263], [0.0, 2.512, 8.543], [0.517, 8.217, 3.131], [9.522, 5.408, 2.352], [11.376, 7.099, 8.747], [9.382, 10.226, 6.366], [7.88, 5.774, 4.28], [3.462, 5.364, 9.657], [0.862, 8.34, 0.821], [6.324, 0.857, 8.008], [8.336, 7.387, 9.432], [8.861, 2.987, 5.95], [3.537, 10.35, 5.385], [2.163, 3.801, 8.322], [11.201, 8.644, 6.575], [10.899, 0.386, 9.369], [1.383, 2.289, 1.21], [5.52, 7.231, 8.488], [6.798, 4.997, 1.527], [9.739, 6.169, 6.586], [3.571, 2.8, 0.439]]}}, "structure_relaxed_by_dft": {"cubic_cell_side_angstrom": 11.468, "positions_angstrom": {"B": [[0.174, 1.966, 5.591], [5.201, 6.27, 5.527], [0.85, 6.602, 5.322], [8.516, 9.568, 0.031], [2.693, 2.972, 6.282], [8.49, 7.615, 1.932], [7.962, 2.755, 8.812], [9.709, 1.32, 3.898], [8.031, 2.945, 3.056], [2.926, 5.357, 5.995], [0.806, 5.06, 7.338], [10.717, 9.531, 1.41], [4.287, 7.534, 10.879], [3.181, 6.867, 3.972], [7.583, 2.839, 0.154], [7.728, 0.479, 10.376], [6.872, 9.807, 9.29], [9.708, 2.162, 10.434], [10.356, 7.471, 3.979], [4.762, 4.638, 7.624], [10.721, 11.126, 2.05]], "C": [[8.03, 2.053, 10.271], [8.413, 7.097, 7.553], [10.579, 5.243, 1.048], [7.969, 4.495, 2.921], [3.513, 4.107, 6.788], [5.0, 4.239, 9.163], [8.361, 11.154, 0.123], [5.597, 5.87, 7.049], [8.051, 4.34, 8.721], [9.084, 6.94, 3.294], [7.405, 2.224, 1.693], [7.866, 1.901, 7.44], [8.495, 4.899, 5.84], [5.35, 9.99, 5.023], [6.978, 7.045, 1.424], [10.806, 7.093, 5.428], [3.89, 7.174, 2.629], [6.274, 6.788, 4.445], [9.383, 8.646, 1.071], [7.684, 8.941, 10.345], [10.521, 2.299, 6.72], [10.632, 3.454, 10.057], [6.1, 9.039, 8.064], [10.914, 5.478, 7.842], [1.703, 7.255, 4.221], [1.743, 2.072, 5.689], [9.391, 0.127, 2.896], [6.719, 6.569, 9.799], [9.956, 6.699, 10.022]], "N": [[8.709, 2.347, 4.254], [6.969, 11.274, 9.325], [7.149, 4.221, 0.007], [3.806, 6.153, 5.147], [4.053, 7.008, 9.557], [11.103, 1.437, 4.327], [1.507, 5.633, 6.205]], "Si": [[10.533, 6.984, 0.306], [5.63, 7.066, 2.736], [1.603, 9.022, 5.039], [4.231, 2.529, 9.407], [7.929, 0.435, 1.777], [3.028, 7.21, 0.997], [4.818, 1.71, 3.844], [0.147, 4.023, 0.113], [2.685, 0.943, 4.498], [6.683, 4.771, 9.889], [9.48, 0.801, 7.427], [10.142, 0.488, 0.138], [2.387, 4.96, 0.266], [6.706, 8.663, 4.803], [6.368, 7.725, 11.194], [0.73, 0.781, 3.071], [7.651, 8.654, 6.916], [5.486, 2.881, 1.959], [7.463, 5.466, 7.293], [6.185, 11.369, 4.03], [5.239, 10.371, 6.955], [8.378, 10.457, 4.107], [9.816, 4.926, 9.272], [11.333, 2.463, 8.546], [0.513, 8.254, 3.096], [9.505, 5.354, 2.376], [11.364, 7.169, 8.746], [9.32, 10.222, 6.294], [7.887, 5.788, 4.282], [3.459, 5.307, 9.666], [0.885, 8.364, 0.756], [6.33, 0.819, 7.998], [8.344, 7.384, 9.444], [8.825, 2.991, 5.952], [3.503, 10.339, 5.418], [2.173, 3.762, 8.332], [11.19, 8.674, 6.514], [10.818, 0.342, 9.331], [1.417, 2.364, 1.279], [5.521, 7.21, 8.503], [6.803, 4.998, 1.531], [9.756, 6.167, 6.587], [3.595, 2.781, 0.356]]}}, "run_times": ["melt and quenches on learned NEPs in LAMMPS, and an anneal on PET-MAD-S 1.6, 6 runs (100 atoms): 6,427 to 9,178 s each on 4 vCPUs (AMD EPYC).", "r²SCAN+rVV10 relaxation in VASP, 5 runs (100 atoms): 694 to 1,570 s each on 16 vCPUs (AMD EPYC, Intel Xeon).", "r²SCAN response to a field in VASP (100 atoms): 1,554 s on 16 vCPUs (Intel Xeon).", "r²SCAN response to a field in VASP (again, by damped steps, as the Born charges had missed their sum rule) (100 atoms): 12,200 s on 16 vCPUs (AMD EPYC).", "r²SCAN+rVV10 force constants in VASP (100 atoms): 814 s on 16 vCPUs (AMD EPYC).", "r²SCAN+rVV10 elastic constants in VASP, 5 runs (100 atoms): 726 to 1,150 s each on 16 vCPUs (AMD EPYC, Intel Xeon).", "HSE06 levels in VASP, 3 runs (100 atoms): 105 to 200 s each on 16 vCPUs (AMD EPYC, Intel Xeon).", "r²SCAN optical spectrum in VASP, 3 runs (100 atoms): 366 to 543 s each on 16 vCPUs (AMD EPYC).", "r²SCAN response to a field in VASP, with no result, 2 runs: 87 to 112 s each on 16 vCPUs (AMD EPYC)."]}